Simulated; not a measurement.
{"formula": "Tl2NpI2Br4", "space_group": "C2/m", "property": "refractive index and optical absorption", "method": {"name": "r²SCAN+rVV10 by independent particles, moved to HSE06's gap, without excitons, local fields, phonons or spin–orbit coupling", "program": "dft", "known_error": "We have no test on magnets, and in our tests on 54 other crystals with direct gaps over 1.2 eV, it missed the refractive index measured below the gap by 3% on average."}, "notes": ["In a magnet one shift for all transitions is crude, and those within an ion's own shell, which colour many such crystals, are missing. With Tl and Np, spin–orbit coupling could lower the edge by anything from almost nothing to about 1.2 eV, and no value from this spectrum is corrected for that. If p, d or f levels of Tl, Np and I form a band edge, spin–orbit coupling mixes them, which can brighten a weak or forbidden transition, though not one that parity forbids, and can shrink the spread between polarisations. r²SCAN+rVV10 misplaces the f levels of Np, so the transitions from or to them are unreliable.", "Spin–orbit coupling, which is left out, splits a partly filled f shell, and may change the gap and this spectrum markedly.", "The onsets share the error of HSE06's gap. We have no test on such magnets, and in our tests on four magnetic dioxides of actinides HSE06 missed the measured gap by 0.3 eV on average.", "The remaining notes are on the crystal's structure and ground state.", "A partly filled 5f shell has several states in r²SCAN, and a calculation can end in one that is up to 0.1 eV per atom above the lowest, with another gap and another ranking of the magnetic orders.", "The ground state's moments on neptunium are the spins alone, without the orbital moments that spin–orbit coupling brings. The real moments on neptunium, and their order, may be quite different, or they may vanish.", "r²SCAN puts the filled 5f levels of neptunium too high and the empty ones too low, so the real gap may be much wider than r²SCAN's, as it was by 1.5 to 2 eV in our tests of three dioxides.", "With spin–orbit coupling a gap in r²SCAN+rVV10 is usually too narrow, so it needn't be nearer the real one than the gap without.", "r²SCAN+rVV10 can choose the wrong magnetic order, or give one to a crystal that really has none."], "values": {"refractive_index_at_long_wavelengths": 2.11, "electronic_permittivity": 4.43, "refractive_index_at_589_nm": 2.21, "refractive_index_at_589_nm_by_polarisation": {"along b": 2.17, "at 7° from c": 2.21, "nearly perpendicular to the bc plane": 2.23}, "birefringence_at_long_wavelengths": 0.039, "birefringence_at_589_nm": 0.063, "abbe_number": null, "onset_of_direct_absorption_at_1_per_μm_eV": 2.77, "onset_above_band_gap_eV": 0.22, "onset_of_direct_absorption_at_10_per_μm_eV": 4.09, "direct_absorption_at_589_nm_per_μm": 0, "efficiency_of_an_ideal_solar_cell_0.5_μm_thick_by_direct_absorption_percent": 7.2}, "structure": {"cell": {"a": 13.86, "b": 7.526, "c": 7.677, "beta": 124.63}, "sites": [["Tl", "4i", 0.243, 0, 0.7902], ["Np", "2a", 0, 0, 0], ["I", "4i", 0.2563, 0, 0.3467], ["Br", "8j", 0.0432, 0.2538, 0.7942]], "relaxed_in": "r²SCAN+rVV10", "starting_structure": "a calculated one from the Alexandria database"}, "ground_state": {"method": "r²SCAN+rVV10", "program": "dft", "energy_above_hull_meV_per_atom": 27, "magnetic_order": "antiferromagnetic"}, "notes_on_the_results": {"notes": ["Every transition is moved up by 1.09 eV, which makes the least direct gap 2.60 eV, as in HSE06. The band gap in HSE06 is 2.55 eV, and without phonons nothing is absorbed between the two.", "The transition across r²SCAN+rVV10's least direct gap is forbidden or nearly so: its Kane energy 2|p|²/m is under 0.01 eV. The first transition at that point whose mean Kane energy is 1 eV or more lies 2.18 eV higher.", "Some polarisation reaches 1 per μm at 2.72 eV, and at 2.98 eV all of them do, a spread of 0.26 eV. The first polarisation lies at 42° from c and the last at 7° from b, 57° apart.", "Up to 10 eV, the mean ε₂, smoothed by 0.1 eV, has peaks of 0.98 at 3.3 eV, 1.6 at 4.2 eV, 7.1 at 6.5 eV and 3.8 at 8.5 eV.", "The mean index rises by 0.1020 from 656 to 486 nm, for an Abbe number of 11.8, which doesn't count, since the crystal absorbs at or near those wavelengths.", "Sunlight (AM1.5G) offers 5.6 mA/cm² above the band gap of 2.55 eV, of which a film 500 nm thick on a mirror, with no reflection at its front, absorbs 3.5 by direct transitions. With only the radiative loss of a perfect absorber with that gap, a film's efficiency would be 7.2%."]}, "run_times": {"this_property": ["HSE06 single point with band energies, 2 runs (18 atoms, 12 k-points, bands at 7 k-points, spin-polarised): 14 to 16 min each on 32 vCPUs (Intel Xeon).", "PBEsol+U single point, with its SCF unconverged (18 atoms, 4 k-points, spin-polarised): 72 s on 4 vCPUs (Intel Xeon).", "PBEsol+U single point, 2 runs (18 atoms, 4 k-points, spin-polarised): 24 s to 3.5 min each on 4 vCPUs (Intel Xeon).", "PBEsol+U search for the lowest filling of the orbitals (18 atoms, 4 k-points, spin-polarised, light settings): 4.6 min on 4 vCPUs (Intel Xeon).", "r²SCAN+rVV10 single point with independent-particle optics (18 atoms, 64 k-points, 135 empty bands, k·p interpolation between the k-points, spin-polarised): 24 min on 32 vCPUs (Intel Xeon).", "r²SCAN+rVV10 single point with independent-particle optics (18 atoms, 64 k-points, 1 k-point for the optics, 62 empty bands, spin-polarised): 7.8 min on 16 vCPUs (Intel Xeon).", "Together these used 31 vCPU-hours."]}}